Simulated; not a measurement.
{"formula": "Eu4Re6O19", "space_group": "I23", "property": "orbital make-up of the electronic states", "method": {"name": "r²SCAN, with Löwdin's projections of the states", "program": "our DFT code", "known_error": "In our tests on 61 crystals, our DFT code and VASP agreed within 0.05 eV on a centre and 1 point on a share nine times in ten, but another choice of orbitals often changes a share by 10 to 60% of itself, and typically moves a centre by 0.1 eV, or by 0.3 for an early metal's d and 0.7 for a metal's p."}, "notes": ["Our DFT code projects the states on free atoms' orbitals, made orthogonal by Löwdin's method, and our own script averages over energy, so counts and shares are approximate.", "A shell's centre is the mean energy of the middle 80% of its filled states, over all its element's atoms, and its marks are the means around their 10% and 90% points. Its count includes its share of the bonds, so a formally empty shell has one too.", "What a shell has below the lowest energy that is counted, as in the 2s bands of N, O and F, is left out, so its count can be short.", "Energies are from the Fermi level, and states are counted down to −12 eV. A shell may have gaps between its marks, so its centre is a mean and needn't be a level. Weight in a distant band can pull a mark far out, and the centre too.", "Densities of states are of both spins, and are converged to about 5%, except beside narrow peaks and in dips. Those at the Fermi level are averaged over about 0.1 eV, so beside a steep edge they take in its tail.", "The rest of the states lies in shells that aren't named, such as most elements' outer s, or in no orbital, as between the atoms. Most metals' empty p shells aren't projected on, so their neighbours' counts and shares take in part of that weight.", "The d shell of Eu is wide enough to take in part of the neighbours' states, so its weight in the filled states and at the Fermi level can be too high.", "These states are calculated without spin–orbit coupling, which would split Eu 4f and Re 5d.", "The remaining notes are on the crystal's structure and ground state.", "r²SCAN can make the volume of a compound of divalent Eu 5% too small. It also binds trivalent Eu too weakly, by about 0.6 eV for each Eu atom beyond its usual error, in our test against measurement.", "r²SCAN can choose the wrong magnetic order in a metal."], "caution": "The crystal's structure or ground state is in some doubt; see the notes after the results.", "values": {"filled_shells": {"Eu 5d": {"electrons_per_atom": 0.9, "centre_eV": -4.88, "lower_mark_eV": -7.8, "upper_mark_eV": -2.3}, "Eu 4f": {"electrons_per_atom": 6.6, "centre_eV": -0.76, "lower_mark_eV": -1.2, "upper_mark_eV": -0.3}, "Re 5d": {"electrons_per_atom": 4.4, "centre_eV": -5.22, "lower_mark_eV": -8.2, "upper_mark_eV": -0.6}, "O 2p": {"electrons_per_atom": 4.8, "centre_eV": -4.95, "lower_mark_eV": -7.8, "upper_mark_eV": -2.7}}, "states_at_the_fermi_level_per_eV_per_atom": 0.79, "mean_states_per_eV_per_atom_in_ranges_from_the_fermi_level": {"−1.5 to 0 eV": 0.79, "−0.3 to 0 eV": 0.39, "0 to 0.3 eV": 0.4, "0 to 1.5 eV": 0.39}, "shares_at_the_fermi_level_percent": {"Eu 4f": 70, "Re 5d": 17, "O 2p": 11, "Eu 5d": 1, "the rest": 1}, "states_at_the_fermi_level_per_eV_per_atom_of_its_element": {"Eu 5d": 0.05, "Eu 4f": 3.97, "Re 5d": 0.64, "O 2p": 0.13}}, "structure": {"cell": {"a": 9.056}, "sites": [["Eu", "8c", 0.1504, 0.1504, 0.1504], ["Re", "12e", 0.1323, 0.5, 0], ["O", "2a", 0, 0, 0], ["O", "12d", 0.324, 0, 0], ["O", "24f", -0.0023, 0.2862, 0.3467]], "relaxed_in": "r²SCAN", "starting_structure": "a guess, made by putting other elements into another crystal's structure, and relaxing or resizing it with learned potentials"}, "ground_state": {"method": "r²SCAN", "program": "our DFT code", "energy_above_hull_meV_per_atom": 0, "magnetic_order": "ferromagnetic", "kind_of_order_is_decided_in_this_method": false}, "notes_on_the_results": {"notes": ["Within 1.5 eV of the Fermi level the density of states, per eV and atom and averaged over about 0.1 eV, is highest (2.03) at −0.60 eV. It stays above half of that from −0.72 to −0.48 eV. Unaveraged, it is under 0.002, as in a gap or a very light band, from about −1.98 to −1.33 eV.", "The remaining notes are on the crystal's structure and ground state.", "Its Eu has a moment of about 6 μB, which marks it as trivalent, or nearly so. The real trivalent ion has no moment in its ground state, since its orbital moment, which is left out here, cancels its spin. r²SCAN also puts its one empty majority-spin 4f level at or just above the Fermi level, which closes any real gap or makes it far too narrow.", "The magnetic order is undecided, since the lowest states are too close to rank with confidence.", "r²SCAN puts europium's filled 4f states too high, which often closes a gap, and then makes its magnetic order unreliable. In that functional the crystal's electrons nearly fill whole bands, so the real one may well be a semiconductor."]}, "run_times": {"this_property": ["Our DFT code, r²SCAN single point with density of states (29 atoms, 6×6×6 k-mesh, 10×10×10 k-mesh for the density of states, spin-polarised): 5.1 min on 16 vCPUs (Intel Xeon)."]}}